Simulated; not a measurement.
{"material": "amorphous SiO₂/largely crystalline HfO₂ with an oxide layer of 75% Mo and 25% La", "family": "dipole layers between amorphous silica and largely crystalline hafnia", "design": {"dopant": "Mo", "codopant": "La", "share": 25}, "added_cations_1e14_per_cm2": {"La": 1.81, "Mo": 5.44}, "method": "Learned potentials made this structure. NEP89 quenched the two films, and PET-MAD relaxed them, and then, with every mass set to 25 u, melted the middle of the stack at 5000 K, held it at 3200 K for 4.5 ps, cooled it to 1400 K in 9 ps and then to 100 K, and relaxed it. r²SCAN at 500 eV (PAW, Γ point, dipole correction) then relaxed it for up to 12 steps, towards 0.12 eV/Å. Atoms tagged 0 stayed where the potentials put them, and those tagged 2 moved as one body. The undoped stacks' and crystalline oxides' values were calculated beforehand in the DFT code, with the same PAW files. A threshold shift is the vacuum step of a blank, which is the same stack with a layer of HfO₂, less this stack's.", "check_against_measurements": "This method missed its check: for six elements, differences between mean shifts were 0.32 V off, where 0.25 was allowed and predicting no change gives 0.44. That supports a large change's direction, and not its size. The other quantities are unchecked. No measured shift was compared for Mo.", "limits": "There is no silicon channel, gate metal or fixed charge, and the layer was put at the interface by hand. The potentials have no explicit long-range electrostatics. PET-MAD's energies favour large dipoles more than r²SCAN's do, so it probably exaggerates differences between layers. The slab's free faces can set its gap. The melt's height is fixed by an assumed volume for each oxide, which the added thickness mostly repeats.", "note": "This is one small glass. Its step scatters from glass to glass by 0.6 to 1.2 V, depending on the layer, so only the mean of many is a prediction. A state's shares are as the DFT code divides it among the atoms, and another division would give other shares.", "zero_of_the_shifts": "The blank only adds HfO₂ to HfO₂, which should shift nothing, yet its vacuum step lies 0.26 ± 0.05 V from that of the stack with no layer, for an unknown cause. So the zero of these shifts is unsure by about that much, and those from the blank were mostly more negative than the measured ones.", "threshold_shift_of_all_cells_V": {"mean": -0.326, "standard_error": 0.084, "cells": 125, "mean_from_the_stack_with_no_layer": -0.053}, "r2SCAN": {"vacuum_step_hafnia_less_silica_eV": -1.021, "slab_gap_eV": 1.916, "highest_filled_state_shares": {"O": 0.96, "Si": 0.0, "Hf": 0.04, "Mo": 0.0, "La": 0.0}, "lowest_empty_state_shares": {"O": 0.39, "Si": 0.0, "Hf": 0.03, "Mo": 0.58, "La": 0.01}, "threshold_shift_V": -0.402, "largest_force_left_eV_per_angstrom": 0.114, "dopants": {"La": {"effective_coordination_number": 6.4, "oxygen_bond_angstrom": 2.433, "share_of_its_oxygens_on_Si": 0.0, "share_of_its_oxygens_on_Hf": 0.77}, "Mo": {"effective_coordination_number": 3.99, "oxygen_bond_angstrom": 1.795, "share_of_its_oxygens_on_Si": 0.05, "share_of_its_oxygens_on_Hf": 0.41}}, "Si_O_Si_bridges": 47, "oxygens_on_one_Si": 2, "O_O_bonds": 0}, "structure_from_the_learned_potentials": {"cell_angstrom": [10.5, 10.5, 31.0], "elements": "O O Si O O O O O O Si Si O Si Si Si O O O Si O O O Si O O O Si Si O O Si O O O Si O Si O O Si O O O O O Si O Si O Si Si O O Si Si Si O O O O O Si O O O O Si Si O O O O Hf Hf O Hf O O Hf O Hf O O Hf Hf O Hf O Hf O O O O O O Hf O O O O O Hf O Hf O O Hf Hf O O Hf O O O O O O O O O Hf O O O O Hf O O Hf Hf Hf O O Hf O Hf Hf O O O O O Hf O O Mo La O La O O O O O O O O Mo O Mo Mo O O O O O Mo O O O O Mo O", "tags": "10000100011111010100010000011110100100011101110110011100100100010010101011121212111122212122221111112211112121212221212212112212111122222222112211111111111111111111111111111", "positions_angstrom": [[6.0, 7.15, 12.075], [2.27, 1.735, 8.598], [4.449, 5.534, 6.401], [8.019, 7.15, 5.408], [8.524, 3.012, 6.633], [10.235, 5.193, 10.664], [5.318, 6.712, 5.66], [0.569, 9.319, 8.848], [6.514, 10.289, 7.898], [2.965, 0.814, 9.738], [2.173, 7.818, 11.984], [5.755, 8.513, 9.845], [1.306, 2.186, 12.017], [2.296, 0.04, 13.546], [6.81, 8.898, 8.716], [0.794, 7.591, 15.06], [5.598, 1.404, 6.035], [8.323, 9.054, 9.343], [6.651, 0.181, 6.3], [6.735, 7.722, 7.606], [9.37, 0.597, 8.052], [3.734, 0.68, 13.028], [8.494, 4.187, 7.745], [1.124, 5.967, 8.524], [9.398, 8.479, 7.099], [2.342, 7.92, 7.377], [1.857, 1.486, 7.01], [9.576, 3.706, 10.414], [4.418, 1.049, 10.408], [2.096, 6.418, 12.873], [6.556, 3.503, 11.511], [7.057, 4.287, 8.446], [4.244, 5.133, 12.674], [2.818, 5.676, 6.307], [5.484, 4.293, 8.79], [2.1, 3.537, 12.516], [4.62, 2.615, 6.533], [8.17, 0.663, 5.863], [8.886, 5.684, 7.329], [5.269, 8.423, 11.372], [1.795, 9.192, 12.732], [5.843, 6.352, 14.491], [1.88, 10.378, 6.779], [3.693, 8.074, 11.451], [10.453, 2.65, 11.265], [1.077, 5.96, 10.123], [4.791, 5.529, 7.996], [2.703, 5.02, 12.227], [5.669, 9.856, 12.039], [1.972, 9.331, 8.012], [1.638, 6.504, 7.057], [8.054, 3.418, 10.907], [1.183, 1.231, 13.335], [5.666, 5.822, 12.928], [9.27, 1.555, 6.729], [6.573, 7.714, 5.986], [1.184, 7.467, 10.735], [0.367, 1.914, 6.452], [4.869, 4.063, 5.801], [5.967, 2.098, 12.118], [4.868, 2.918, 8.135], [9.285, 6.987, 6.447], [3.149, 9.836, 9.004], [6.714, 4.625, 12.689], [9.59, 3.572, 8.773], [6.321, 9.27, 5.514], [4.947, 0.825, 11.938], [9.541, 9.507, 8.355], [1.98, 1.128, 10.978], [3.066, 2.214, 6.213], [2.43, 5.183, 10.622], [0.346, 6.641, 6.055], [4.93, 1.881, 21.287], [8.29, 9.834, 21.186], [1.46, 7.057, 20.168], [3.173, 0.635, 24.055], [4.232, 6.726, 19.976], [8.422, 9.726, 23.576], [5.066, 5.148, 21.104], [6.671, 7.321, 25.589], [0.09, 8.474, 19.432], [9.225, 10.021, 19.413], [9.251, 6.753, 19.131], [5.604, 7.985, 19.213], [10.172, 5.882, 24.066], [3.168, 4.508, 25.54], [8.426, 3.218, 25.162], [7.045, 8.279, 20.528], [4.924, 8.469, 25.16], [4.186, 9.165, 20.188], [1.424, 6.998, 23.774], [4.921, 1.753, 23.769], [4.923, 7.0, 23.771], [3.17, 9.759, 25.523], [6.685, 5.947, 22.006], [8.472, 6.472, 21.095], [3.202, 0.911, 21.958], [9.547, 8.267, 21.256], [6.858, 0.872, 21.835], [10.125, 5.824, 22.008], [10.171, 7.32, 25.589], [3.173, 5.882, 24.066], [1.039, 9.996, 17.967], [1.268, 1.034, 21.422], [3.266, 6.047, 22.022], [8.764, 6.488, 15.88], [6.672, 5.885, 24.063], [2.917, 7.853, 21.1], [10.176, 2.068, 25.582], [6.132, 0.448, 15.828], [8.423, 8.472, 25.161], [6.346, 5.663, 19.415], [8.428, 4.477, 23.583], [1.427, 1.752, 23.764], [1.418, 9.724, 23.576], [6.32, 3.378, 20.837], [6.675, 9.764, 25.532], [1.625, 9.583, 20.539], [4.928, 9.725, 23.577], [10.177, 4.51, 25.54], [1.773, 8.844, 16.517], [3.173, 2.065, 25.589], [8.59, 4.503, 20.486], [6.25, 2.49, 17.842], [4.918, 4.474, 23.583], [4.922, 3.218, 25.164], [8.392, 2.172, 19.668], [6.673, 4.511, 25.534], [2.981, 10.413, 19.013], [7.272, 3.946, 18.956], [8.602, 2.765, 21.525], [4.604, 1.165, 19.519], [8.421, 7.001, 23.772], [10.174, 0.633, 24.056], [6.672, 2.071, 25.585], [1.423, 8.468, 25.16], [6.672, 0.635, 24.057], [3.175, 7.318, 25.592], [10.172, 9.762, 25.531], [8.424, 1.752, 23.769], [1.694, 1.512, 19.59], [6.108, 9.939, 18.335], [1.425, 3.217, 25.162], [1.423, 4.473, 23.581], [3.787, 3.552, 21.109], [2.219, 3.902, 16.536], [10.141, 1.504, 18.168], [1.27, 2.404, 16.739], [1.47, 4.688, 21.095], [3.309, 8.762, 17.726], [9.822, 9.707, 15.232], [7.62, 8.602, 15.212], [9.835, 0.543, 21.921], [3.215, 4.212, 17.902], [0.114, 2.812, 21.487], [8.604, 1.163, 16.399], [6.672, 5.038, 16.738], [7.934, 0.024, 15.223], [9.335, 7.73, 13.107], [9.584, 7.944, 14.753], [10.204, 5.651, 17.771], [6.11, 7.55, 17.219], [5.491, 4.124, 10.405], [3.22, 3.837, 15.167], [2.377, 10.046, 15.076], [8.872, 4.412, 17.696], [6.864, 6.552, 15.991], [0.799, 5.233, 16.324], [8.001, 0.683, 13.689], [3.78, 0.902, 17.217], [0.442, 7.498, 17.589], [5.512, 0.895, 17.506], [0.669, 4.707, 18.832]]}, "structure_after_r2SCAN": {"cell_angstrom": [10.5, 10.5, 31.0], "elements": "O O Si O O O O O O Si Si O Si Si Si O O O Si O O O Si O O O Si Si O O Si O O O Si O Si O O Si O O O O O Si O Si O Si Si O O Si Si Si O O O O O Si O O O O Si Si O O O O Hf Hf O Hf O O Hf O Hf O O Hf Hf O Hf O Hf O O O O O O Hf O O O O O Hf O Hf O O Hf Hf O O Hf O O O O O O O O O Hf O O O O Hf O O Hf Hf Hf O O Hf O Hf Hf O O O O O Hf O O Mo La O La O O O O O O O O Mo O Mo Mo O O O O O Mo O O O O Mo O", "tags": "10000100011111010100010000011110100100011101110110011100100100010010101011121212111122212122221111112211112121212221212212112212111122222222112211111111111111111111111111111", "positions_angstrom": [[5.997, 7.195, 12.162], [2.27, 1.735, 8.598], [4.449, 5.534, 6.401], [8.019, 7.15, 5.408], [8.524, 3.012, 6.633], [10.25, 5.209, 10.661], [5.318, 6.712, 5.66], [0.569, 9.319, 8.848], [6.514, 10.289, 7.898], [2.966, 0.814, 9.736], [2.186, 7.837, 11.986], [5.782, 8.495, 9.866], [1.311, 2.201, 11.999], [2.293, 0.076, 13.544], [6.81, 8.898, 8.716], [0.867, 7.611, 15.09], [5.598, 1.404, 6.035], [8.323, 9.054, 9.339], [6.651, 0.181, 6.3], [6.735, 7.722, 7.606], [9.37, 0.597, 8.052], [3.732, 0.715, 13.023], [8.494, 4.187, 7.745], [1.124, 5.967, 8.524], [9.398, 8.479, 7.099], [2.342, 7.92, 7.377], [1.857, 1.486, 7.01], [9.579, 3.73, 10.413], [4.414, 1.066, 10.406], [2.096, 6.436, 12.869], [6.556, 3.536, 11.518], [7.057, 4.287, 8.446], [4.252, 5.17, 12.703], [2.818, 5.676, 6.307], [5.484, 4.293, 8.79], [2.127, 3.543, 12.484], [4.62, 2.615, 6.533], [8.17, 0.663, 5.863], [8.886, 5.684, 7.329], [5.279, 8.437, 11.391], [1.818, 9.211, 12.741], [5.865, 6.342, 14.572], [1.88, 10.378, 6.779], [3.704, 8.088, 11.447], [10.456, 2.669, 11.254], [1.093, 5.976, 10.125], [4.791, 5.529, 7.996], [2.716, 5.038, 12.235], [5.663, 9.883, 12.037], [1.972, 9.331, 8.012], [1.638, 6.504, 7.057], [8.057, 3.463, 10.92], [1.17, 1.253, 13.315], [5.674, 5.848, 12.991], [9.27, 1.555, 6.729], [6.573, 7.714, 5.986], [1.193, 7.486, 10.737], [0.367, 1.914, 6.452], [4.869, 4.063, 5.801], [5.966, 2.127, 12.116], [4.868, 2.918, 8.135], [9.285, 6.987, 6.447], [3.149, 9.836, 9.004], [6.71, 4.65, 12.707], [9.59, 3.572, 8.773], [6.321, 9.27, 5.514], [4.946, 0.853, 11.936], [9.541, 9.507, 8.355], [1.973, 1.127, 10.969], [3.066, 2.214, 6.213], [2.453, 5.214, 10.626], [0.346, 6.641, 6.055], [4.847, 2.057, 21.353], [8.223, 10.027, 21.243], [1.394, 7.229, 20.204], [3.103, 0.85, 24.145], [4.171, 6.865, 20.04], [8.353, 9.941, 23.666], [4.989, 5.329, 21.209], [6.601, 7.536, 25.68], [0.021, 8.656, 19.486], [9.174, 10.214, 19.475], [9.213, 6.883, 19.2], [5.582, 8.087, 19.288], [10.102, 6.097, 24.156], [3.099, 4.723, 25.63], [8.356, 3.432, 25.253], [6.987, 8.453, 20.63], [4.854, 8.684, 25.25], [4.125, 9.31, 20.199], [1.354, 7.213, 23.864], [4.851, 1.968, 23.86], [4.853, 7.215, 23.862], [3.1, 9.974, 25.613], [6.603, 6.131, 22.098], [8.384, 6.648, 21.181], [3.138, 1.079, 22.04], [9.479, 8.458, 21.299], [6.797, 1.106, 21.915], [10.047, 6.034, 22.094], [10.101, 7.535, 25.679], [3.103, 6.096, 24.156], [0.97, 10.184, 18.007], [1.212, 1.168, 21.493], [3.199, 6.264, 22.108], [8.771, 6.513, 16.042], [6.602, 6.1, 24.154], [2.85, 8.026, 21.127], [10.106, 2.283, 25.673], [6.243, 0.468, 15.956], [8.353, 8.687, 25.251], [6.359, 5.92, 19.515], [8.358, 4.692, 23.674], [1.357, 1.967, 23.854], [1.348, 9.939, 23.666], [6.179, 3.576, 20.83], [6.605, 9.979, 25.622], [1.565, 9.744, 20.596], [4.858, 9.94, 23.667], [10.107, 4.725, 25.631], [1.68, 9.003, 16.558], [3.103, 2.28, 25.68], [8.499, 4.673, 20.606], [6.336, 2.56, 17.919], [4.848, 4.689, 23.674], [4.852, 3.432, 25.255], [8.339, 2.348, 19.778], [6.603, 4.726, 25.624], [2.94, 10.579, 19.029], [7.218, 4.127, 19.067], [8.577, 2.912, 21.637], [4.546, 1.331, 19.583], [8.351, 7.216, 23.862], [10.105, 0.848, 24.147], [6.603, 2.286, 25.676], [1.353, 8.683, 25.251], [6.603, 0.85, 24.148], [3.105, 7.533, 25.682], [10.102, 9.977, 25.622], [8.354, 1.967, 23.86], [1.645, 1.652, 19.665], [6.123, 10.064, 18.488], [1.355, 3.432, 25.252], [1.353, 4.688, 23.671], [3.689, 3.736, 21.235], [2.193, 4.096, 16.562], [10.104, 1.734, 18.272], [1.304, 2.58, 16.866], [1.399, 4.878, 21.217], [3.204, 8.91, 17.755], [9.862, 9.672, 15.271], [7.652, 8.591, 15.312], [9.751, 0.747, 21.998], [3.303, 4.477, 17.816], [0.073, 2.98, 21.543], [8.745, 1.192, 16.386], [6.683, 5.18, 16.912], [8.014, 0.02, 15.293], [9.321, 7.555, 13.252], [9.635, 7.87, 14.866], [10.166, 5.787, 17.877], [6.048, 7.68, 17.261], [5.492, 4.15, 10.408], [3.069, 4.043, 15.107], [2.358, 10.133, 15.086], [8.9, 4.48, 17.836], [6.855, 6.662, 16.08], [0.753, 5.388, 16.414], [8.004, 0.644, 13.744], [3.836, 1.001, 17.256], [0.336, 7.677, 17.625], [5.559, 0.988, 17.594], [0.704, 4.883, 18.912]]}, "run_times": ["melt and quench of 2 cells with the learned potential PET-MAD, 64 runs (173 atoms): 2,351 to 5,609 s each on 4 vCPUs (AMD EPYC, Intel Xeon).", "r²SCAN relaxation, 127 runs (173 atoms): 161 to 933 s each on 16 vCPUs (AMD EPYC, Intel Xeon).", "HSE06 single point, 4 runs (173 atoms): 524 to 1,061 s each on 16 vCPUs (AMD EPYC, Intel Xeon)."]}